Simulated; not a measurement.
{"title": "SiH₂* → SiH* + H*, bridging the two atoms of one dimer (Si and Si) on Si(001)-2×1, strained by +1.5% in its plane", "sort": "decomposition of an adsorbed fragment", "process": "epitaxy on Si from the vapour, or its doping, pretreatment or contamination", "equation": "SiH₂* → SiH* + H*", "surface": "Si(001)-2×1, strained by +1.5% in its plane: rows of dimers, eight to a cell. It is clean but for the reacting site. The site is the two atoms of one dimer (Si and Si), which the group bridges. In the equation, * marks a group on the surface.", "series": [{"series": "decomposition of an adsorbed fragment, as the strain changes (reaction: SiH₂* → SiH* + H*; crystal: Si; face: (001)-2×1; cover of the other sites: none; bridging the two atoms of one dimer (Si and Si))", "what_changes": "the strain", "here": "strained by +1.5% in its plane"}, {"series": "decomposition of an adsorbed fragment, as the crystal changes (reaction: SiH₂* → SiH* + H*; face: (001)-2×1; cover of the other sites: none; site: the two atoms of one dimer, bridged; strain: strained by +1.5% in its plane)", "what_changes": "the crystal", "here": "Si, bridging the two atoms of one dimer (Si and Si)"}, {"series": "decomposition of an adsorbed fragment, as the site changes (reaction: SiH₂* → SiH* + H*; crystal: Si; face: (001)-2×1; cover of the other sites: none; strain: strained by +1.5% in its plane)", "what_changes": "the site", "here": "bridging the two atoms of one dimer (Si and Si)"}], "method": {"slab": "The slab has 7 atomic layers, and was built, before its strain, at the bulk's r²SCAN+rVV10 lattice constants. Its lowest two layers are held, as is the underside's ending of H. The top's reconstruction and cover were chosen, and weren't tested against others. For this record DFT relaxed all but the 64 held atoms of the slab's 147 (Si₁₁₃H₃₄), in a periodic cell of 15.61 by 15.61 Å at 90° (2.44 nm²) that is 25 Å high.", "dft": "Plane-wave PAW DFT in our DFT code, with a cutoff of 510 eV (around which the plane waves fade out), the single k-point (0.25, 0.25), Gaussian smearing of 0.02 eV and a dipole correction. Structures were converged on r²SCAN+rVV10's own forces, to 0.03 eV/Å unless a doubt says otherwise, by our optimiser, in which a learned potential only chooses the next point. Each energy is then a single point with a search for lower electronic states, magnetic ones included. The values in HSE06-D3(BJ), rev-vdW-DF2 and RPBE are such single points on r²SCAN+rVV10's structures, and not those methods' own minima or saddles. RPBE has no dispersion term, so can put a state that dispersion binds, as it does a large adsorbed molecule, far too high.", "search": "Paths were searched with the potential PET-MAD (PET-MAD-S 1.6, learned from r²SCAN without spin), with D3(BJ) added. From 4 choices of reacting atoms it relaxed 98 poses with the bonds half made, tried to climb from 5 of them to saddles, and drove the bonds from 10 other starts, and found 14 paths, repeats included. 2 of the lowest paths were then tried in DFT. The record gives one that runs downhill from the gas if there is one, and otherwise the lowest, preferring those without side reactions. Each saddle has a negative curvature in DFT, and was followed down on both sides. A lower path, or another reaction altogether, may exist.", "zero_point_terms": "They are harmonic, from the vibrations of 9 atoms at and around the reacting bonds, with all the others held. Each is for r²SCAN+rVV10's own states, and needn't suit a method whose value is between others.", "warnings": "The optimiser's points go through the program's interface for dynamics, which can warn of a trajectory's energy whenever the search jumps to an unrelated structure. A real change of electronic state at a given structure shows against its single point, and is then listed as a doubt."}, "known_errors": ["This sort of step missed our check against measurements. Against a barrier that we estimated from the measured lifetime of SiH₃ on Si(001) and an assumed prefactor, with zero-point terms added and the lowest of our mechanisms, r²SCAN+rVV10 was 0.34 eV too low (36% of its size). On the same structures the error was 0.34 eV (37%) in HSE06-D3(BJ), 0.53 eV (56%) in rev-vdW-DF2, 0.40 eV (43%) in RPBE.", "In 94 random steps of this kind, a second search with two to four times the tries found a path more than 0.1 eV lower, or one with no barrier, in 6, where barriers averaged 1.0 eV. Six slower ones hadn't ended, and neither search can find a mechanism that wasn't among its routes.", "On our structures, mostly of non-metals, VASP's single points repeated 133 of r²SCAN+rVV10's barriers to 0.008 eV on average (1% of their mean size), and 159 reaction energies to 0.012 eV (1%). A finer k-mesh moved such values by under 0.01 eV on average (under 1%), and by 0.17 eV at most.", "Energies are electronic ones, extrapolated to no smearing, with no zero-point, thermal or entropy terms and no spin–orbit coupling. They hold for this slab and coverage, and the slab's size wasn't varied for this case."], "doubts": ["Some of these results are doubtful; see the notes after them."], "reacting_bonds": {"site_and_mechanism": "the group's H moves to a surface Si atom that is two bonds from its site", "bonds_to_form": ["H146–Si16"], "bonds_to_break": ["Si145–H146"]}, "outcome": "One saddle was found on the path.", "values": [{"quantity": "barrier", "definition": "The energy of the saddle less that of the surface before the step.", "eV": {"r²SCAN+rVV10": 1.11, "HSE06-D3(BJ)": 1.22, "rev-vdW-DF2": 1.01, "RPBE": 1.05}, "agreement": "The slab's 3 methods with dispersion span 0.21 eV, or 19% of r²SCAN+rVV10's value.", "zero_point_term_to_add_eV": {"r²SCAN+rVV10": -0.1}}, {"quantity": "reverse barrier", "definition": "The energy of the saddle less that of the path's end.", "eV": {"r²SCAN+rVV10": 1.06, "HSE06-D3(BJ)": 1.09, "rev-vdW-DF2": 0.86, "RPBE": 0.86}, "agreement": "The slab's 3 methods with dispersion span 0.23 eV, or 22% of r²SCAN+rVV10's value.", "zero_point_term_to_add_eV": {"r²SCAN+rVV10": -0.08}}, {"quantity": "reaction energy", "definition": "The energy of the path's end less that of the surface before the step. It's negative where the step releases energy. The product is the minimum in which this path ends, and may not be the lowest.", "eV": {"r²SCAN+rVV10": 0.05, "HSE06-D3(BJ)": 0.13, "rev-vdW-DF2": 0.15, "RPBE": 0.19}, "agreement": "The slab's 3 methods with dispersion agree on the sign, and span 0.10 eV. RPBE, without dispersion, has the same sign as r²SCAN+rVV10.", "zero_point_term_to_add_eV": {"r²SCAN+rVV10": -0.02}}], "rate_constants": {"about": "log₁₀ of rates in s⁻¹ over one saddle at one site, by harmonic transition-state theory. Each takes its method's energies, and r²SCAN+rVV10's quantum vibrations of the atoms that the zero-point terms cover, with those under 50 cm⁻¹ raised to that. The spread is that of the methods with dispersion. It isn't the whole error, since tunnelling, other paths, anharmonic motion and the other atoms' entropy are left out. None is given where a barrier is too low for the theory, or from a molecule that the method binds by under 3kT. They haven't been checked against measurements, and aren't rates of growth or etching.", "tables": [{"of": "From the surface before the step over the saddle.", "rates": [{"celsius": 400, "log10_per_second": {"r²SCAN+rVV10": 5.2, "HSE06-D3(BJ)": 4.3, "rev-vdW-DF2": 5.9, "RPBE": 5.6}, "spread_in_decades": 1.6}, {"celsius": 600, "log10_per_second": {"r²SCAN+rVV10": 7.0, "HSE06-D3(BJ)": 6.3, "rev-vdW-DF2": 7.5, "RPBE": 7.3}, "spread_in_decades": 1.2}, {"celsius": 800, "log10_per_second": {"r²SCAN+rVV10": 8.1, "HSE06-D3(BJ)": 7.6, "rev-vdW-DF2": 8.5, "RPBE": 8.4}, "spread_in_decades": 0.9}, {"celsius": 1000, "log10_per_second": {"r²SCAN+rVV10": 8.9, "HSE06-D3(BJ)": 8.4, "rev-vdW-DF2": 9.3, "RPBE": 9.1}, "spread_in_decades": 0.9}]}, {"of": "Backwards from the path's end over the saddle.", "rates": [{"celsius": 400, "log10_per_second": {"r²SCAN+rVV10": 5.5, "HSE06-D3(BJ)": 5.3, "rev-vdW-DF2": 7.0, "RPBE": 7.0}, "spread_in_decades": 1.7}, {"celsius": 600, "log10_per_second": {"r²SCAN+rVV10": 7.2, "HSE06-D3(BJ)": 7.1, "rev-vdW-DF2": 8.4, "RPBE": 8.4}, "spread_in_decades": 1.3}, {"celsius": 800, "log10_per_second": {"r²SCAN+rVV10": 8.3, "HSE06-D3(BJ)": 8.2, "rev-vdW-DF2": 9.3, "RPBE": 9.2}, "spread_in_decades": 1.1}, {"celsius": 1000, "log10_per_second": {"r²SCAN+rVV10": 9.1, "HSE06-D3(BJ)": 9.0, "rev-vdW-DF2": 9.9, "RPBE": 9.9}, "spread_in_decades": 0.9}]}]}, "notes": ["A separate search over sites and conformers found no product of this equation alone that lies more than 0.05 eV below this path's.", "HSE06-D3(BJ)'s values are less sure, since the program warned of the surface before the step, the saddle and the path's end (dispersion reference change)."], "states": {"about": "All of these are r²SCAN+rVV10's, unless a key names another method. An atom's number is its place in the cell, and a bonded neighbour is any atom within about 1.3 times the sum of the covalent radii, which at a saddle can be a mere contact. Energies count from the surface before the step, with any arriving gas far away. An imaginary wavenumber is from DFT's curvature along a direction that the optimiser's model gave, so its size is a lower limit. Stiff vibrations are the harmonic ones above 1300 cm⁻¹, of the atoms around the reacting bonds alone. Bader's charges are left out where their basins were doubtful, and on a slab with covalent bonds between like atoms, where their signs can mislead. Löwdin's are on another scale, and are too positive by the electrons that their orbitals miss, as their mean shows. Atoms' moments are Hirshfeld's. A slab's gap and edges are those of the whole thin slab at its k-points, surface states and underside included, so they aren't the material's own. Those points omit Γ, so they can overstate even the slab's gap, and serve only to compare states. The dipole is the whole cell's, and is positive where its positive end is on top.", "in_order": [{"state": "the surface before the step", "is": "a minimum", "energy_eV": 0.0, "lengths_Å": {"H146–Si16": 4.28, "Si145–H146": 1.48}, "stiff_vibrations_per_cm": [2198, 2226], "bonded_neighbours_Å": {"Si16": "Si15 2.31, Si32 2.34, Si28 2.34", "Si145": "H146 1.48, H147 1.48, Si12 2.32, Si11 2.33", "H146": "Si145 1.48"}, "loewdin_charges_e": {"Si16": 0.22, "Si145": 0.35, "H146": -0.04, "mean of all atoms": 0.04}, "gap_eV": {"r²SCAN+rVV10": 0.47, "HSE06-D3(BJ)": 0.84}, "band_edges_from_the_vacuum_eV": {"r²SCAN+rVV10": {"highest_filled": -5.17, "lowest_empty": -4.7}, "HSE06-D3(BJ)": {"highest_filled": -5.34, "lowest_empty": -4.5}}, "dipole_e_Å": -0.18}, {"state": "the path's start", "is": "a minimum", "energy_eV": -0.01, "lengths_Å": {"H146–Si16": 3.88, "Si145–H146": 1.48}}, {"state": "the saddle", "is": "a saddle", "energy_eV": 1.11, "lengths_Å": {"H146–Si16": 1.66, "Si145–H146": 2.07}, "angles_deg": {"Si145–H146–Si16": 134}, "imaginary_wavenumber_per_cm": 833, "stiff_vibrations_per_cm": [2113], "bonded_neighbours_Å": {"Si16": "H146 1.66, Si15 2.38, Si28 2.38, Si32 2.43", "Si145": "H147 1.50, Si12 2.31, Si11 2.34", "H146": "Si16 1.66"}, "loewdin_charges_e": {"Si16": 0.03, "Si145": 0.13, "H146": -0.01, "mean of all atoms": 0.04}, "gap_eV": {"r²SCAN+rVV10": 0.23, "HSE06-D3(BJ)": 0.51}, "dipole_e_Å": -0.24}, {"state": "the path's end", "is": "a minimum", "energy_eV": 0.05, "lengths_Å": {"H146–Si16": 1.49, "Si145–H146": 4.28}, "stiff_vibrations_per_cm": [2036, 2171], "bonded_neighbours_Å": {"Si16": "H146 1.49, Si32 2.37, Si28 2.37, Si15 2.40", "Si145": "H147 1.52, Si11 2.32, Si12 2.33", "H146": "Si16 1.49"}, "loewdin_charges_e": {"Si16": 0.18, "Si145": 0.05, "H146": -0.04, "mean of all atoms": 0.04}, "moments_muB": {"cell": 0.0, "Si15": -0.57, "Si145": 0.33, "Si12": 0.17, "Si11": 0.15}, "gap_eV": {"r²SCAN+rVV10": 0.4, "HSE06-D3(BJ)": 0.75}, "dipole_e_Å": -0.29}]}, "structures": {"about": "Positions in Å of the reacting groups and the atoms that hold them, with the vacuum along +z. The slab is periodic in its plane, so two bonded atoms may be printed a cell apart. The minima and saddles are r²SCAN+rVV10's.", "the path's start": "Si11 8.62 7.80 14.80; Si12 11.04 7.80 14.78; Si15 8.83 11.76 14.44; Si16 11.05 11.71 15.11; Si28 11.58 9.85 13.71; Si32 11.59 13.56 13.71; Si145 9.85 7.80 16.78; H146 9.82 9.02 17.62; H147 9.83 6.55 17.58", "the saddle": "Si11 8.64 7.93 14.92; Si12 11.07 7.82 14.82; Si15 8.67 11.74 14.42; Si16 10.96 11.56 15.04; Si28 11.59 9.77 13.60; Si32 11.66 13.53 13.80; Si145 10.00 8.68 16.67; H146 10.69 10.61 16.37; H147 10.03 7.91 17.96", "the path's end": "Si11 8.51 7.82 14.86; Si12 11.05 7.80 14.84; Si15 8.53 11.71 14.83; Si16 10.93 11.69 14.90; Si28 11.59 9.77 13.68; Si32 11.60 13.60 13.68; Si145 9.79 7.81 16.79; H146 11.46 11.71 16.29; H147 9.78 6.30 16.96"}, "notes_on_the_results": {"doubts": ["A lower electronic state turned up at the path's end, and was relaxed there. The path itself was followed in a higher one."]}, "run_times": ["relaxations with the learned potential PET-MAD and D3(BJ) (147 atoms): 83 s on 8 vCPUs (AMD EPYC).", "r²SCAN+rVV10 relaxation in our DFT code, with the learned potential PET-MAD choosing the steps, 13 runs (147 atoms): 91 to 501 s each on 16 vCPUs (AMD EPYC, Intel Xeon).", "r²SCAN+rVV10 single point in our DFT code, with a search for lower electronic states, 19 runs (147 atoms): 217 to 1,016 s each on 16 vCPUs (AMD EPYC, Intel Xeon).", "search for the step's paths with the learned potential PET-MAD and D3(BJ) (147 atoms): 950 s on 16 vCPUs (AMD EPYC).", "r²SCAN+rVV10 search for saddles and their ends in our DFT code, with the learned potential PET-MAD choosing the steps, 2 runs (147 atoms): 702 to 1,221 s each on 16 vCPUs (AMD EPYC).", "rev-vdW-DF2 single point in our DFT code, with a search for lower electronic states (147 atoms): 113 s on 16 vCPUs (AMD EPYC).", "RPBE single point in our DFT code, with a search for lower electronic states (147 atoms): 83 s on 16 vCPUs (AMD EPYC).", "HSE06-D3(BJ) single point in our DFT code, with a search for lower electronic states (147 atoms): 21 s on one H200.", "rev-vdW-DF2 single points on 2 structures in our DFT code, with a search for lower electronic states, 2 runs (147 atoms): 286 to 314 s each on 16 vCPUs (AMD EPYC, Intel Xeon).", "RPBE single points on 2 structures in our DFT code, with a search for lower electronic states, 2 runs (147 atoms): 213 to 365 s each on 16 vCPUs (AMD EPYC, Intel Xeon).", "HSE06-D3(BJ) single points on 2 structures in our DFT code, with a search for lower electronic states (147 atoms): 37 s on one H200.", "r²SCAN+rVV10 force constants by finite differences in our DFT code, 6 runs (147 atoms): 847 to 3,702 s each on 16 vCPUs (AMD EPYC, Intel Xeon).", "HSE06-D3(BJ) single points on 2 structures in our DFT code, with a search for lower electronic states (147 atoms): 42 s on one H100.", "search for the lowest product with the learned potential PET-MAD and D3(BJ) (147 atoms): 521 s on 16 vCPUs (Intel Xeon)."]}